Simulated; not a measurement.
{"formula": "SrMo2Ge2C", "space_group": "P4/mmm", "property": "optical response and colour of a metal", "method": {"name": "r²SCAN", "program": "dft", "known_error": "In our tests on 21 metals, its reflectance near 633 nm missed the measured one by 4 percentage points in the median, but by 19 to 28 in copper, TiN and AuAl₂, and in an earlier test by 38 in VN."}, "notes": ["The spectrum is that of independent particles, without local fields or spin–orbit coupling. The free electrons' damping isn't calculated, but taken as 0.1 eV. The transitions between bands are smeared by 0.1 eV, and their lifetimes, which would smooth peaks and dips, are left out.", "A reflectance is a flat surface's at normal incidence, and the colour is that of its mirror reflection in daylight. They and ε are means over polarisations. The film is free-standing and has that mean ε, and the sunlight is AM1.5G. The sphere is far smaller than the wavelength, and a value for a range is a mean over photon energy. The dip is the lowest clear local minimum from 390 to 750 nm, and its place is only rough.", "The lowest plasmon is taken as the first energy at which ε₁ rises through zero with an ε₂ under 2, or under 5 if that zero is sharp. The strongest peak of energy loss can lie far higher. Over 8 eV ε₁ often grazes zero, so the plasmon can be many eV wide, and another zero could have counted. Its energy hasn't been tested against measurement."], "structure": {"cell": {"a": 4.224, "c": 5.798}, "sites": [["Sr", "1a", 0, 0, 0], ["Mo", "2e", 0, 0.5, 0.5], ["Ge", "2h", 0.5, 0.5, 0.2229], ["C", "1b", 0, 0, 0.5]], "relaxed_in": "r²SCAN", "starting_structure": "a calculated one from the Alexandria database"}, "values": {"unscreened_plasma_energy_of_free_electrons_eV": 3.54, "least_unscreened_plasma_energy_over_polarisations_eV": 2.1, "polarisation_of_plasmon_and_onset": "across c", "lowest_plasmon_eV": 17.45, "interband_onset_eV": null, "reflectance_percent": {"450 nm": 44, "550 nm": 50, "633 nm": 52, "650 nm": 53}, "permittivity_at_633_nm": {"ε1": 3.9, "ε2": 21}, "dip_in_reflectance": {"wavelength_nm": 460, "reflectance_percent": 44}, "interband_ε2": {"0.5 eV": 11, "0.75 eV": 16, "1 eV": 24, "1.25 eV": 26, "1.5 eV": 26, "2 eV": 21, "3 eV": 16, "5 eV": 8.3}, "colour_CIELAB": {"L*": 76, "a*": 0, "b*": 6, "C*": 6}, "sunlight_absorbed_by_an_opaque_piece_percent": 48, "daylight_through_a_10_nm_film_percent": 24, "width_of_hyperbolic_range_eV": 0.05, "absorption_of_a_small_sphere_in_water_um2_per_um3": {"400 to 700 nm": 13, "700 to 1350 nm": 4.0}, "mean_interband_ε2_from_800_to_2500_nm": 22}, "ground_state": {"method": "r²SCAN", "program": "dft", "energy_above_hull_meV_per_atom": 74, "magnetic_order": "none"}, "notes_on_the_results": {"notes": ["The free electrons' plasma energy is 3.54 eV (4.1 across c and 2.1 along c). The plasmon is given for light polarised across c, where the crystal conducts best. That polarisation's ε₁ first rises through zero at 0.68 eV, but with an ε₂ of 21 that is too damped to count as a plasmon. The lowest zero that is sharp, or has little loss, is the plasmon at 17.45 eV.", "Up to 8 eV, the mean ε₂ of the transitions between bands has local peaks of 30 at 1.2 eV and 18 at 3.2 eV. For light polarised across c, the ε₂ of the transitions between bands is already over 1 at 0.3 eV, the lowest energy that is looked at, so no onset is given. A clear window, in which it stays under 1 just above the plasmon, is looked for only where the plasmon lies under 5 eV.", "The absorption of a small sphere of it in water has no strong, clear peak between 0.5 and 5 eV, but rises to 57 μm² per μm³ by 5 eV. The sphere's plasmon needs ε₁ near −3.5 and a small ε₂.", "From 0.49 eV to 0.54 eV the crystal is hyperbolic: ε₁ is negative for one polarisation and positive for another, and in both larger in size than ε₂. The loss matters least at 0.51 eV, where ε is −30 + 24i across c and 14 + 12i along c. Its lower end is set by the positive ε₁, and just beyond it ε is 12 + 12i along c. Its upper end is set by the negative ε₁, and just beyond it ε is −21 + 22i across c."]}, "run_times": {"this_property": ["r²SCAN single point with independent-particle optics (6 atoms, 576 k-points, 83 bands, k·p interpolation between the k-points): 1.9 min on 4 vCPUs (Intel Xeon)."]}}